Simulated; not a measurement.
{"formula": "AgBO2", "space_group": "I-42d", "property": "lattice thermal conductivity", "of": {"temperature_K": 300}, "method": {"name": "the phonons' Boltzmann equation with three-phonon, four-phonon and isotope scattering, and wave-like tunnelling between branches, on forces from r²SCAN", "program": "The DFT code, phono3py 4.13 and FourPhonon 1.3, with our own scripts for the force constants", "known_error": "In our test of r²SCAN near 300 K on 44 crystals that are bonded in three dimensions, it lay typically 13% above single crystals' measured values and 50% above polycrystals', and one in ten was off by a factor of 2."}, "notes": ["The crystal is taken as perfectly ordered, and any mixing of its elements on one kind of site, as in a solid solution, would usually lower the conductivity, and greatly if their masses differ widely.", "The conductivity is a mean over directions, for the perfect lattice as it is at 0 K, whether or not that survives to this temperature.", "The force constants were fitted to the forces in 140 randomly displaced supercells, with Born charges found by perturbation theory with r²SCAN.", "The strongest bonds set the cubic forces' share, which says little of a loosely held atom.", "The carriers' medians are weighted by the heat that each mode carries, and that of the free path needn't be the product of the other two. These medians follow whichever modes still carry the heat, so more scattering can raise them.", "Branches are counted from the lowest at each wavevector.", "The phonons' mesh has 1,134 wavevectors, and a listed mode's share of the heat is that of all its equivalent wavevectors together. The modes nearest Γ also stand for the longer waves that the mesh misses, so their shares, and those of the lowest frequencies, depend on the mesh.", "Tunnelling between branches is in the conductivity, and is left out of the shares of the heat and of the medians.", "Wavevectors q are in the reciprocal axes of the conventional cell.", "The remaining notes are on the crystal's structure and ground state.", "r²SCAN puts Cu's and Ag's filled d levels too high, so such a compound's gap is typically 0.8 to 1.5 eV too narrow, and can close."], "caution": "The crystal's structure or ground state is in some doubt; see the notes after the results.", "structure": {"cell": {"a": 4.671, "c": 6.761}, "sites": [["Ag", "4a", 0, 0, 0], ["B", "4b", 0, 0, 0.5], ["O", "8d", 0.4108, 0.25, 0.125]], "relaxed_in": "r²SCAN", "starting_structure": "a guess, made by putting other elements into a known structure and scaling its cell"}, "values": {"conductivity_W_per_m_K": 8.3, "conductivity_by_axis_W_per_m_K": {"a": 8.4, "b": 8.4, "c": 7.9}, "isotopically_pure_conductivity_W_per_m_K": 8.4, "conductivity_in_100_nm_grains_W_per_m_K": 6.0, "conductivity_by_axis_within_one_100_nm_grain_W_per_m_K": {"a": 6.2, "b": 6.2, "c": 5.8}, "frequency_below_which_heat_is_carried_in_100_nm_grains_cm-1": {"50%": 212, "90%": 456}, "percent_of_heat_by_the_lowest_three_branches_in_100_nm_grains": 43, "lattice_thermal_diffusivity_mm2_per_s": 2.8, "isochoric_heat_capacity_MJ_per_m3_K": 2.98, "heat_carriers": {"median_free_path_nm": 23, "median_speed_km_per_s": 3.3, "median_lifetime_ps": 12, "percent_of_heat_capacity_that_carries_half_the_heat": 1.9}, "frequency_below_which_heat_is_carried_cm-1": {"50%": 75, "90%": 394}, "percent_of_heat_by_frequency_cm-1": {"0 to 100": 58, "100 to 200": 5, "200 to 300": 17, "300 to 400": 11, "400 to 500": 4, "500 to 600": 3, "over 600": 3}, "percent_of_heat_by_branch": {"1": 17, "2": 15, "3": 25, "4": 1, "5": 2, "6": 1, "7 to 24": 39}, "modes_that_carry_the_most_heat": [{"branch": 3, "at": "q = (1/9, 0, 0)", "equivalent_wavevectors": 4, "frequency_cm-1": 55, "speed_km_per_s": 6.3, "lifetime_ps": 38, "percent_of_heat": 7.5}, {"branch": 3, "at": "q = (1/9, 0, 1/7)", "equivalent_wavevectors": 8, "frequency_cm-1": 69, "speed_km_per_s": 5.5, "lifetime_ps": 23, "percent_of_heat": 5.5}, {"branch": 3, "at": "q = (0, 0, 1/7)", "equivalent_wavevectors": 2, "frequency_cm-1": 44, "speed_km_per_s": 5.7, "lifetime_ps": 72, "percent_of_heat": 4.8}, {"branch": 3, "at": "q = (1/9, 1/9, 0)", "equivalent_wavevectors": 4, "frequency_cm-1": 71, "speed_km_per_s": 5.3, "lifetime_ps": 25, "percent_of_heat": 2.8}, {"branch": 1, "at": "q = (1/9, 0, 1/7)", "equivalent_wavevectors": 8, "frequency_cm-1": 33, "speed_km_per_s": 2.6, "lifetime_ps": 34, "percent_of_heat": 1.9}, {"branch": 1, "at": "q = (1/9, 0, 0)", "equivalent_wavevectors": 4, "frequency_cm-1": 24, "speed_km_per_s": 2.8, "lifetime_ps": 46, "percent_of_heat": 1.8}, {"branch": 2, "at": "q = (1/9, 0, 1/7)", "equivalent_wavevectors": 8, "frequency_cm-1": 36, "speed_km_per_s": 3.1, "lifetime_ps": 23, "percent_of_heat": 1.8}, {"branch": 3, "at": "q = (1/9, 1/9, 1/7)", "equivalent_wavevectors": 8, "frequency_cm-1": 81, "speed_km_per_s": 4.5, "lifetime_ps": 12, "percent_of_heat": 1.7}], "heat_capacity_weighted_anharmonic_linewidth_percent_of_frequency": 2.0, "cubic_forces_at_classical_thermal_displacements_percent_of_harmonic": 14, "four_phonon_percent_of_heat_carrying_phonons_scattering": 13, "tunnelling_percent_of_conductivity": 6}, "ground_state": {"method": "r²SCAN", "program": "dft", "energy_above_hull_meV_per_atom": 133, "magnetic_order": "none"}, "notes_on_the_results": {"notes": ["The conductivity would be 17% higher without four-phonon scattering, and unchanged in the relaxation-time approximation.", "Our own correction for the longest sound waves, which phono3py's mesh samples poorly, gives 12% of the conductivity.", "The grains' walls are taken to scatter every phonon. The conductivity in grains includes 0.48 W/(m K) of tunnelling, which was calculated again with the walls' scattering added to the modes' widths. The values by axis within one grain include tunnelling.", "Tunnelling isn't calculated again for the mean values without four-phonon scattering and with one isotope of each element, but is held at 0.47 W/(m K).", "By the fitted force constants, the lowest optical mode at Γ is 108 cm⁻¹, moving the atoms mostly perpendicular to c, with 88% of its kinetic energy on Ag and 12% on O; and the lowest mode of the waves that double the cell, at the zone-boundary point q = (0, 0, 1), is 67 cm⁻¹, moving the atoms mostly perpendicular to c, with 83% of its kinetic energy on Ag and 16% on O. A mode can be low because its atoms are heavy, so these shares needn't show which atom is held most loosely.", "A separate calculation of its harmonic spectrum, by frozen waves, found no imaginary mode at its own wavevectors.", "The remaining notes are on the crystal's structure and ground state.", "The crystal's relaxation moved far from the starting structure.", "Another structure of this formula, one from the Materials Project in space group Pbcn, lies 133 meV per atom below the crystal."]}, "run_times": {"this_property": ["Drawing of randomly displaced supercells: 1 s on 4 vCPUs (Intel Xeon).", "r²SCAN single point, 130 runs: from 9 s (24 atoms, 24 k-points) to 21 s (40 atoms, 16 k-points) on 4 vCPUs (AMD EPYC), summing to 32 min.", "r²SCAN single point, 14 runs: from 6 s (32 atoms, 32 k-points) to 16 s (40 atoms, 50 k-points) on 16 vCPUs (AMD EPYC), summing to 2.0 min.", "r²SCAN DFPT permittivity and Born charges with their ground state (8 atoms, 200 k-points, further k-points of its own for the field's response): 29 s on 4 vCPUs (AMD EPYC).", "phono3py and FourPhonon, phonon Boltzmann transport with three-phonon scattering and randomly sampled four-phonon processes, after a fit of force constants to given forces (8 atoms, 1,134 three-phonon q-points): 3.5 min on 16 vCPUs (AMD EPYC).", "Together these used 3.7 vCPU-hours."]}}